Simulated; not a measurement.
{"formula": "Rb2Th(BO3)2", "space_group": "R-3m", "property": "band gap", "method": {"name": "HSE06, without phonons or spin–orbit coupling, but for the values that name the coupling", "program": "dft", "known_error": "In our tests on crystals other than halides to which it gave 4 to 6 eV, HSE06 missed 14 measured band gaps by 0.4 eV on average, nearly always too narrow, and 28 edges of absorption by as much, either way."}, "notes": ["The change that spin–orbit coupling makes to the gap is from HSE06 made self-consistent with it."], "structure": {"cell": {"a": 5.586, "c": 19.109}, "sites": [["Rb", "6c", 0, 0, 0.2077], ["Th", "3a", 0, 0, 0], ["B", "6c", 0, 0, 0.4064], ["O", "18h", 0.1427, 0.8573, 0.5938]], "relaxed_in": "r²SCAN", "starting_structure": "a calculated one from the Alexandria database"}, "values": {"band_gap_eV": 5.7, "gap_type": "direct", "valence_top_at": "Γ", "conduction_bottom_at": "Γ", "least_direct_gap_eV": 5.7, "band_gap_with_spin_orbit_eV": 5.7, "least_direct_gap_with_spin_orbit_eV": 5.7}, "ground_state": {"method": "r²SCAN", "program": "dft", "energy_above_hull_meV_per_atom": 22, "band_gap_eV": 4.67, "band_gap_with_spin_orbit_eV": 4.67, "magnetic_order": "none"}, "run_times": {"this_property": ["HSE06 single point with band energies (11 atoms, 36 k-points, bands at 2 k-points): 16 s on 16 vCPUs (Intel Xeon).", "HSE06 single point (11 atoms, 25 k-points): 7 s on 16 vCPUs (Intel Xeon).", "HSE06+SOC single point (11 atoms, 25 k-points): 23 s on 16 vCPUs (Intel Xeon).", "Together these used 12 vCPU-minutes."]}}